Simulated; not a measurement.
{"formula": "Cd3BeO4", "space_group": "Pmn2_1", "property": "electric field gradients and quadrupole couplings", "method": {"name": "r²SCAN", "program": "dft", "known_error": "In our tests on 74 crystals, 83 quadrupole couplings of various elements lay typically 10% from the measured ones, and within 25% four times in five, though small ones can be far off."}, "notes": ["The gradients are for atoms at rest. Vzz is the tensor's principal value of largest size. A coupling is the size of eQVzz/h, for the isotope's tabulated quadrupole moment Q (Stone, IAEA, INDC(NDS)-0833, 2021). A site's number counts its element's sites in the structure's order.", "The remaining notes are on the crystal's structure and ground state.", "The gap of an oxide of Zn, Cd, In or tetravalent Sn in r²SCAN is often half the real one."], "caution": "Some of these results are doubtful; see the notes after them.", "structure": {"cell": {"a": 6.666, "b": 5.839, "c": 5.415}, "sites": [["Cd", "2a", 0, 0.1474, 0], ["Cd", "4b", 0.2449, 0.3259, 0.4961], ["Be", "2a", 0, 0.8228, 0.4931], ["O", "2a", 0, 0.0914, 0.5959], ["O", "2a", 0, 0.818, 0.1909], ["O", "4b", 0.2081, 0.6884, 0.5922]], "relaxed_in": "r²SCAN", "starting_structure": "a calculated one from the Alexandria database"}, "values": {"sites": {"Cd1": {"Vzz_1e21_V_per_m2": 4.8, "asymmetry": 0.17}, "Cd2": {"Vzz_1e21_V_per_m2": -3.88, "asymmetry": 0.92}, "Be": {"Vzz_1e21_V_per_m2": -0.064, "asymmetry": 0.25, "isotope": "9Be", "quadrupole_coupling_size_MHz": 0.082, "highest_NQR_line_MHz": 0.041}, "O1": {"Vzz_1e21_V_per_m2": -1.7, "asymmetry": 0.91, "Vzz_axis": "along a", "isotope": "17O", "quadrupole_coupling_size_MHz": 1.05, "highest_NQR_line_MHz": 0.282}, "O2": {"Vzz_1e21_V_per_m2": 0.99, "asymmetry": 0.49, "Vzz_axis": "along c (towards a neighbouring Be)", "isotope": "17O", "quadrupole_coupling_size_MHz": 0.613, "highest_NQR_line_MHz": 0.176}, "O3": {"Vzz_1e21_V_per_m2": 0.78, "asymmetry": 0.92, "Vzz_axis": "at 48° to its shortest bond (to Be)", "isotope": "17O", "quadrupole_coupling_size_MHz": 0.481, "highest_NQR_line_MHz": 0.129}}}, "ground_state": {"method": "r²SCAN", "program": "dft", "energy_above_hull_meV_per_atom": 107, "magnetic_order": "none"}, "notes_on_the_results": {"notes": ["By Löwdin's projections, O1's p orbital along the axis of Vzz holds 1.77 electrons, and the two across it 1.74 each on average; O2's p orbital along the axis of Vzz holds 1.73 electrons, and the two across it 1.76 each on average; O3's p orbital along the axis of Vzz holds 1.73 electrons, and the two across it 1.75 each on average. These counts move charge from anions to cations, so they compare only between sites with like neighbours, and to about 0.03 electron. In our tests an imbalance of under 0.2 electron followed the gradient poorly.", "Where the asymmetry is near 1, Vzz's sign and axis say little."]}, "run_times": {"this_property": ["r²SCAN single point with electric field gradients (16 atoms, 200 k-points): 25 s on 4 vCPUs (AMD EPYC).", "r²SCAN single point (16 atoms, 200 k-points): 38 s on 4 vCPUs (AMD EPYC).", "Together these used 4.2 vCPU-minutes."]}}